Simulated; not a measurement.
{"step": "CH3CH(CH3)OH* → CH3C(CH3)OH* + H*", "covered_by": "(Cp)*, 4 in the cell, or 2.3 a nm²", "abbreviations": {"Cp": "cyclopentadienyl, C5H5"}, "face": "Mo(110)", "about": "Part of a network of reactions for the thermal atomic layer deposition of Mo on itself. The slab was cut from the crystal at rev-vdW-DF2's lattice (a = 3.149 Å), and is 6.7 Å thick, with its lowest 50% of atoms held. In rev-vdW-DF2's tests of this slab with Cl, CO and an adatom, a finer k-mesh than the energies' moved an energy of adsorption by up to 0.03 eV (1.5%), a wider cell (where the site was the same) by 0.02 eV (0.8%), and more held layers by 0.02 eV (0.9%), where the percentages are of those energies' mean size. ", "method": "Plane-wave PAW DFT in our DFT code. rev-vdW-DF2 made the structures and vibrations, from starts that learned potentials proposed, and r²SCAN+rVV10, optB88-vdW and RPBE are single points on those structures. optB88-vdW is close kin to rev-vdW-DF2, so their agreement shows little. RPBE has no dispersion, so it binds large fragments too weakly, to the slab and to each other. A star marks what is adsorbed. Energies are electronic, with no zero-point energy unless they say so. PET-MAD ran with D3 dispersion. The slab is Mo100, with its lowest 50 atoms held, in a cell of 1.75 nm² by 25 Å, with a dipole correction. Its k-mesh is 2×2 shifted for structures and 3×3 for energies, which are extrapolated from a Gaussian smearing of 0.2 eV. Each energy had a search for lower electronic states. rev-vdW-DF2's also tested for a magnet, and the other methods have spin only where it found one. In a bond or a structure the slab's atoms are marked (s) and the layer's (l), and z is from the slab's highest atom under the layer alone. Atoms count as bonded within 1.22 times the sum of their covalent radii plus 0.1 Å, and hollows of different stacking aren't told apart. Wavenumbers are with the slab held still, so by the reduced mass the stretch of a bond to one of its atoms is too low, by up to about half where that atom is much the lighter. The layer is held still too, so the stretch of a heavy atom's bond to one of its light atoms can be several times too low. The layer's copies are spectators, and whatever the equation names is added to them. Every structure has that same count, which stay whole on the slab but are arranged anew, and its energy is taken against the layer alone, as its own search arranged it, which needn't be the lowest way. What is added can squeeze the spectators into the rest of a small cell, which can cost more than on a wide face at this coverage. Only a metal atom that is added, bare or in a complex, may bond to spectators, and not if one of its ligands is their like. Any other bond to one counts as another species, and so as another step. Whether such a layer would form, or last at a process's temperature, isn't tested here. Each reactant and product is at its lowest found, in a cell of its own with the whole layer.", "the_layer_alone_in_rev-vdW-DF2": {"copies_by_their_bonds": {"C to 1 Mo; C to 2 Mo (×4)": 4}}, "search": "The learned potential PET-MAD began 18 scans and 40 guesses with the bonds half made, tried tops in 112 further arrangements of the spectators, and refined the lowest. DFT tried 3 of its lowest paths, and a lower one may exist. Moves between sites, of the spectators too, are taken to be faster than the step.", "known_errors": ["Against 15 barriers of small molecules on Ru, Rh, Ir and NiAl, derived from measurements (three are those of functionals that match molecular beams, one of them RPBE), the mean absolute error was 0.41 eV (46% of the mean size) in rev-vdW-DF2, 0.50 (55%) in r²SCAN+rVV10, 0.35 (39%) in optB88-vdW and 0.16 (18%) in RPBE. On average rev-vdW-DF2 put the 7 from the gas 0.56 eV (77%) too low, the 5 splittings on the surface 0.29 eV (31%) too low and the 3 recombinations 0.28 eV (22%) too high. In rev-vdW-DF2, 29 differences between them of over 0.2 eV (0.87 on average) were 58% off, and 86% had the right sign. So rev-vdW-DF2 missed our pass mark (0.2 eV and 25%, with differences under 50% off and 85% right in sign). RPBE met it. Trends between faces are barely tested. No measured case had a halogen, a precursor or a large ligand, or was on Mo or a silicide.", "That check is of clean faces. Among spectators only two values were checked, water's binding among O on Ru and CO's barrier to burning among O on Rh (with 0.44 of a layer, against the measured 0.5), and the mean absolute error was 0.18 eV (20% of the mean size) in rev-vdW-DF2, 0.33 (37%) in r²SCAN+rVV10, 0.18 (21%) in optB88-vdW and 0.27 (30%) in RPBE. These are too few for a pass.", "A lower arrangement may exist. A fragment that is no step's reactant has seldom had such a start.", "Of 161 random states and tops on covered faces, a search twice as long from another seed found one lower by over 0.1 eV for 29 (18%), by 1.12 eV at most, and only a higher one for 25. It found one for 1 of the 2 that had none.", "In 14 random cases with no spin in the narrower cells, VASP's r²SCAN+rVV10 gave the saddles' heights over their two ends within 0.008 eV of this program's on average (1.0% of their mean size), and 0.04 eV at worst."], "outcome": "The top is a saddle that was converged on DFT's forces, with a negative curvature along its mode. DFT relaxations from its two sides gave the structures before and after it. Those could stop at 0.05 eV/Å, so either may be a shelf and no true minimum.", "top_above_the_reactants_eV": {"covered": {"rev-vdW-DF2": 0.94, "r²SCAN+rVV10": 1.02, "optB88-vdW": 0.99, "RPBE": 1.15, "range": "0.21 eV, 20% of their mean size (0.08 eV without RPBE)"}, "clean": {"rev-vdW-DF2": 0.88, "r²SCAN+rVV10": 0.92, "optB88-vdW": 0.95, "RPBE": 1.1}}, "top_above_the_free_molecule_eV": {"covered": {"rev-vdW-DF2": 0.13, "r²SCAN+rVV10": 0.07, "optB88-vdW": 0.1, "RPBE": 1.68, "range": "1.61 eV, 325% of their mean size (0.06 eV without RPBE)", "signs": "agree"}, "clean": {"rev-vdW-DF2": -0.15, "r²SCAN+rVV10": -0.27, "optB88-vdW": -0.13, "RPBE": 0.97}}, "rise_of_the_top_from_the_clean_face_eV": {"rev-vdW-DF2": 0.28, "r²SCAN+rVV10": 0.34, "optB88-vdW": 0.23, "RPBE": 0.72, "range": "0.49 eV, 125% of their mean size (0.11 eV without RPBE)", "signs": "agree"}, "rates": {"about": "By transition-state theory, at kT/h over the highest in free energy of the top and the two sides, with no tunnelling, diffusion or count of equivalent paths. Where two fragments meet, a constant is per site, and is to be multiplied by both coverages. The adsorbate's atoms vibrate harmonically on a rigid slab, with imaginary modes and those under 50 cm⁻¹ raised to that, which understates the entropy of what is loosely bound. They leave out the layer's own vibrations and the entropy of its arrangements. The products apart have no energy here, so no rise to them is counted.", "°C": [200, 300, 400], "forward": {"rev-vdW-DF2_zero_point_change_to_the_top_eV": -0.19, "rev-vdW-DF2_prefactor_over_the_top_at_300_°C_per_s": "1.7e+12", "log10_rate_constant_per_s": {"rev-vdW-DF2": [4.2, 5.6, 6.7], "r²SCAN+rVV10": [3.3, 4.9, 6.0], "optB88-vdW": [3.6, 5.2, 6.3], "RPBE": [1.9, 3.7, 5.1], "range": [2.3, 1.9, 1.6], "range_without_RPBE": [0.9, 0.7, 0.7]}}, "from_the_gas": {"about": "Of an ideal gas that is trapped at every collision, and then either leaves or takes this step, on 15 sites a nm². It assumes a free way to where the path begins, which may be a ready hole in the layer, so the real chance may be orders of magnitude lower.", "collisions_per_site_and_s_at_10_Pa": [10000.0, 9500.0, 8700.0], "log10_chance_per_collision_if_the_way_in_is_free": {"rev-vdW-DF2": [-5.1, -5.0, -4.9], "r²SCAN+rVV10": [-4.4, -4.4, -4.4], "optB88-vdW": [-4.8, -4.7, -4.7], "RPBE": [-21.6, -18.6, -16.5], "range": [17.2, 14.2, 12.1], "range_without_RPBE": [0.7, 0.6, 0.5]}}}, "in_rev-vdW-DF2": {"apart": {"CH3CH(CH3)OH*": "O to 2 Mo", "H*": "H to 3 Mo"}, "along_the_path": {"before": {"eV_against_the_top_on_the_structures_mesh": -0.92, "parting_C5–H6_Å": 1.12, "bonded": "O to 1 Mo"}, "top": {"eV_against_the_top_on_the_structures_mesh": 0.0, "parting_C5–H6_Å": 1.58, "bonded": "C to 1 Mo; H to 2 Mo; O to 1 Mo"}, "after": {"eV_against_the_top_on_the_structures_mesh": -0.83, "parting_C5–H6_Å": 2.64, "bonded": "C to 1 Mo; H to 3 Mo; O to 1 Mo"}}, "at_the_top": {"bonds_to_the_slab_Å": {"C5–Mo(s)": [2.66], "H6–Mo(s)": [1.82, 2.11], "O11–Mo(s)": [2.27]}, "own_bonds_Å": {"C1–C5": 1.52, "C5–C7": 1.51, "C5–O11": 1.45}, "bader_charge_e": -0.44, "bader_charges_e": {"C1": 0.02, "C5": 0.28, "C7": 0.03, "O11": -1.1}, "work_function_eV": {"the_layer_alone": 3.47, "with_it": 3.46}, "wavenumbers_cm-1": "901i 76 111 153 178 230 252 276 315 389 447 499 611 622 766 903 919 967 1053 1088 1128 1285 1334 1350 1395 1407 1428 1435 1684 2847 2901 2916 2963 3022 3026 3089", "to_the_nearest_spectators_Å": ["H3–H(l) 2.06", "H10–H(l) 2.14", "H12–C(l) 2.19"], "structure_Å": "C1 0.00 0.00 3.49; H2 0.03 -0.67 4.37; H3 -0.33 0.99 3.83; H4 1.02 0.09 3.09; C5 -0.96 -0.57 2.46; H6 -0.23 0.28 1.34; C7 -2.35 -0.68 3.04; H8 -2.81 0.31 3.17; H9 -2.30 -1.18 4.04; H10 -3.01 -1.29 2.39; O11 -0.53 -1.92 2.15; H12 0.47 -1.94 2.09; Mo(s) -1.48 0.36 0.02; Mo(s) 1.26 0.31 -0.16; Mo(s) -0.61 -2.25 -0.10; H(l) -0.38 2.71 2.68; H(l) -5.00 -0.50 2.44; C(l) 2.50 -2.74 2.20"}}, "notes": ["Some of the clean face's values are from a cell of another width.", "In RPBE the reactant lies above the free molecule at this structure, so barriers and rates from that state mean little there."], "doubts": ["The barrier to getting through the layer from the gas has no estimate here, and may be what limits this step."], "run_times": ["a search for a fragment's layers with the learned potential PET-MAD (190 atoms): 2,971 s on 16 vCPUs (AMD EPYC).", "anneals by molecular dynamics, and relaxations with a learned potential, and not DFT (140 atoms): 164 s on one shared H100.", "relaxations with a learned potential, and not DFT (140 atoms): 1 s on one shared H100.", "rev-vdW-DF2 relaxation of a slab in our DFT code, 4 runs (140 atoms): 162 to 389 s each on 16 vCPUs (AMD EPYC).", "rev-vdW-DF2 single point on a slab in our DFT code, with a search for lower electronic states, 3 runs (140 to 152 atoms): 88 to 1,640 s each on 16 vCPUs (AMD EPYC, Intel Xeon).", "a search for a fragment's poses with the learned potential PET-MAD (112 atoms): 596 s on 16 vCPUs (AMD EPYC).", "a search for a step's saddles with the learned potential PET-MAD, 2 runs (112 to 152 atoms): 2,188 to 3,198 s each on 16 vCPUs (AMD EPYC, Intel Xeon).", "a search for a fragment's poses among spectators with the learned potential PET-MAD (152 atoms): 1,218 s on 16 vCPUs (Intel Xeon).", "rev-vdW-DF2 search for a saddle and its ends in our DFT code, with the learned potential PET-MAD choosing the steps (152 atoms): 2,849 s on 16 vCPUs (Intel Xeon).", "r²SCAN+rVV10 single point on a slab in our DFT code, with a search for lower electronic states, 2 runs (140 to 152 atoms): 330 to 659 s each on 16 vCPUs (AMD EPYC).", "optB88-vdW single point on a slab in our DFT code, with a search for lower electronic states, 2 runs (140 to 152 atoms): 108 to 176 s each on 16 vCPUs (AMD EPYC).", "RPBE single point on a slab in our DFT code, with a search for lower electronic states, 2 runs (140 to 152 atoms): 78 to 442 s each on 16 vCPUs (AMD EPYC, Intel Xeon).", "rev-vdW-DF2 force constants of an adsorbate by finite differences in our DFT code, 2 runs (152 atoms): 1,384 to 2,062 s each on 16 vCPUs (AMD EPYC, Intel Xeon)."]}